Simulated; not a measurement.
{"formula": "CaPt3As", "space_group": "P4/nmm", "property": "plasma frequency and Fermi velocity", "method": {"name": "r²SCAN", "program": "The DFT code and BoltzTraP2 26.3.1", "known_error": "In our tests on 28 metals, its plasma frequencies missed the measured ones by 13% in the median and were mostly too high, most of all in the magnets Fe and FeSn, at 1.7 and 2.6 times the measured."}, "notes": ["BoltzTraP2 interpolated the bands from 115 irreducible k-points. The sums over the Fermi surface are at 300 K, without spin–orbit coupling. The plasma frequency is Drude's, unscreened. All electrons are taken to have one mean free path λ, which isn't calculated. Correlations that make electrons heavier are left out."], "values": {"plasma_frequency_eV": 3.69, "rms_fermi_velocity_1e5_m_per_s": 4.15, "resistivity_times_mean_free_path_1e-16_ohm_m2": 16.2, "lowest_plasma_frequency_eV": 3.58, "highest_plasma_frequency_eV": 3.92, "resistivity_times_mean_free_path_along_best_axis_1e-16_ohm_m2": 13.4, "resistivity_times_mean_free_path_along_worst_axis_1e-16_ohm_m2": 18.2}, "structure": {"origin_choice": 2, "cell": {"a": 5.712, "c": 5.671}, "sites": [["Ca", "2a", 0.75, 0.25, 0], ["Pt", "2c", 0.25, 0.25, 0.1594], ["Pt", "4e", 0, 0, 0.5], ["As", "2c", 0.25, 0.25, 0.7501]], "relaxed_in": "r²SCAN", "starting_structure": "a calculated one, made by putting other elements into a structure from the Materials Project or the Crystallography Open Database and relaxing it with the learned potential PET-OMat"}, "ground_state": {"method": "r²SCAN", "program": "dft", "energy_above_hull_meV_per_atom": 18, "magnetic_order": "none"}, "notes_on_the_results": {"notes": ["The plasma frequency is 3.58 eV in the ab plane and 3.92 along c, with a root mean square of 3.69. On their own k-mesh, these sums have 0.56 states per eV and atom at the Fermi level.", "The resistivity times λ is 18.2 × 10⁻¹⁶ Ω m² in the ab plane and 13.4 along c, with a harmonic mean of 16.2."]}, "run_times": {"this_property": ["r²SCAN single point with band energies (10 atoms, 250 k-points, bands at 50 k-points): 24 s on 4 vCPUs (AMD EPYC).", "r²SCAN single point with band energies, 2 runs (10 atoms, 250 k-points): 8 s (bands at 115 k-points) and 20 s (bands at 320 k-points) on 16 vCPUs (AMD EPYC).", "BoltzTraP2, band interpolation and Boltzmann transport, 2 runs (10 atoms, 6 bands): 4 s (50 irreducible k-points) and 5 s (115 irreducible k-points) on 4 vCPUs (AMD EPYC).", "Together these used 9.7 vCPU-minutes."]}}